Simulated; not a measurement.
{"formula": "Li2BaNpF8", "space_group": "C2", "property": "band gap", "method": {"name": "HSE06, without phonons or spin–orbit coupling", "program": "dft", "known_error": "We have no test on such magnets, and in our tests on four magnetic dioxides of actinides HSE06 missed the measured gap by 0.3 eV on average."}, "notes": ["The least direct gap is taken within one spin.", "HSE06's band edges were sought on its k-mesh, at points where the ground state's bands lie at or near their edges, and where its own levels pointed to a narrower gap. So a place that symmetry doesn't fix is usually taken from those bands, and is only rough.", "Spin–orbit coupling, which is left out, splits a partly filled f shell, and may change this gap markedly.", "Coordinates of k are in the reciprocal axes of the conventional cell.", "The remaining notes are on the crystal's structure and ground state.", "A partly filled 5f shell has several states in r²SCAN, and a calculation can end in one that is up to 0.1 eV per atom above the lowest, with another gap and another ranking of the magnetic orders.", "The ground state's moments on neptunium are the spins alone, without the orbital moments that spin–orbit coupling brings. The real moments on neptunium, and their order, may be quite different, or they may vanish.", "r²SCAN puts the filled 5f levels of neptunium too high and the empty ones too low, so the real gap may be much wider than r²SCAN's, as it was by 1.5 to 2 eV in our tests of three dioxides.", "r²SCAN can choose the wrong magnetic order, or give one to a crystal that really has none."], "caution": "The crystal's structure or ground state is in some doubt; see the notes after the results.", "values": {"band_gap_eV": 4.04, "gap_type": "indirect, but nearly direct", "valence_top_at": "zone-boundary point k = (1, 0, −0.5)", "conduction_bottom_at": "zone-boundary point k = (0.5, 0.5, 0)", "least_direct_gap_eV": 4.05, "least_direct_gap_at": "near k = (0.6, 0, −0.25)", "band_gap_with_spin_orbit_eV": null}, "structure": {"cell": {"a": 7.486, "b": 11.884, "c": 5.27, "beta": 134.04}, "sites": [["Li", "2a", 0, 0, 0], ["Li", "2b", 0, 0.2376, 0.5], ["Ba", "2a", 0, 0.4937, 0], ["Np", "2b", 0, 0.7469, 0.5], ["F", "4c", 0.1156, 0.9016, 0.8467], ["F", "4c", 0.1652, 0.305, 0.3828], ["F", "4c", 0.2215, 0.6786, 0.0511], ["F", "4c", 0.2278, 0.5861, 0.6049]], "relaxed_in": "r²SCAN", "starting_structure": "a calculated one from the Alexandria database"}, "ground_state": {"method": "r²SCAN", "program": "dft", "energy_above_hull_meV_per_atom": 22, "band_gap_eV": 1.71, "band_gap_with_spin_orbit_eV": 1.52, "magnetic_order": "ferromagnetic", "kind_of_order_is_decided_in_this_method": false}, "notes_on_the_results": {"notes": ["Both edges belong to the majority spin.", "HSE06 with spin–orbit coupling isn't set up here for magnets. The change that the coupling makes in r²SCAN would leave a gap of 3.84 eV, but what it does to this partly filled shell there needn't hold in HSE06.", "The remaining notes are on the crystal's structure and ground state.", "The magnetic order is undecided, since the lowest states are too close to rank with confidence."]}, "run_times": {"this_property": ["HSE06 single point with band energies, 2 runs (12 atoms, 45 k-points, bands at 7 k-points, spin-polarised): 3.3 to 4.0 min each on 16 vCPUs.", "PBEsol+U single point, 2 runs (12 atoms, 16 k-points, spin-polarised): 9 to 30 s each on 4 vCPUs (Intel Xeon).", "PBEsol+U search for the lowest filling of the orbitals (12 atoms, 16 k-points, spin-polarised, light settings): 60 s on 4 vCPUs (Intel Xeon).", "Together these used 2.0 vCPU-hours."]}}